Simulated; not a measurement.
{"formula": "C23H13Cl2NO", "space_group": "P-1", "property": "Bader charges", "method": {"name": "r²SCAN+rVV10, with Bader's analysis of the density", "program": "our DFT code", "known_error": "In our tests on over 100 crystals, our DFT code's and VASP's mean charges of an element differed by 0.01 e in the median, and by about 0.3 e at most, in perchlorates, where our DFT code's match a calculation with all the electrons."}, "notes": ["Sites are numbered by element in the order of the structure's list, and are given only where an element's atoms differ by 0.05 e or more.", "A Bader charge is not an oxidation state: in a salt it's usually smaller, and in an alloy it also counts how the atoms share the space.", "Our own script averages the atoms' charges, and gives any maximum of the density on a bond between two like atoms of a non-metal or metalloid to those atoms."], "caution": "The crystal's structure or ground state is in some doubt; see the notes after the results.", "values": {"mean_charges_e": {"C": 0.07, "H": 0.11, "O": -1.2, "N": -1.34, "Cl": -0.24}, "charges_of_unlike_sites_e": {"C1": 0.68, "C2": 0.07, "C3": 0.05, "C4": 0.08, "C5": -0.04, "C6": -0.04, "C7": 0.0, "C8": 0.02, "C9": -0.03, "C10": -0.04, "C11": 0.0, "C12": -0.03, "C13": 0.0, "C14": 0.68, "C15": -0.05, "C16": -0.04, "C17": -0.02, "C18": -0.01, "C19": -0.02, "C20": 0.0, "C21": -0.02, "C22": 0.43, "C23": -0.04, "H1": 0.05, "H2": 0.06, "H3": 0.63, "H4": 0.05, "H5": 0.06, "H6": 0.09, "H7": 0.06, "H8": 0.05, "H9": 0.04, "H10": 0.1, "H11": 0.08, "H12": 0.09, "H13": 0.06}, "mean_basin_volumes_Å3": {"C": 10.1, "H": 6.1, "O": 17.7, "N": 13.8, "Cl": 29.3}}, "structure": {"cell": {"a": 7.816, "b": 8.247, "c": 12.999, "alpha": 92.63, "beta": 103.37, "gamma": 89.88}, "sites": [["C", "2i", 0.0201, 0.0149, 0.2103], ["C", "2i", 0.0807, 0.2187, 0.055], ["C", "2i", 0.0904, 0.8272, 0.9445], ["C", "2i", 0.119, 0.9291, 0.8682], ["C", "2i", 0.1407, 0.4518, 0.3914], ["C", "2i", 0.1691, 0.524, 0.3048], ["C", "2i", 0.1935, 0.0631, 0.2079], ["C", "2i", 0.222, 0.1648, 0.1298], ["C", "2i", 0.2443, 0.2788, 0.5438], ["C", "2i", 0.2527, 0.7321, 0.6412], ["C", "2i", 0.2704, 0.3523, 0.4534], ["C", "2i", 0.2768, 0.7966, 0.5509], ["C", "2i", 0.3303, 0.5013, 0.2726], ["C", "2i", 0.3423, 0.0037, 0.2837], ["C", "2i", 0.3535, 0.5534, 0.7913], ["C", "2i", 0.3631, 0.5743, 0.1839], ["C", "2i", 0.3758, 0.1907, 0.6059], ["C", "2i", 0.3795, 0.6273, 0.701], ["C", "2i", 0.4332, 0.3287, 0.4238], ["C", "2i", 0.4329, 0.7664, 0.5144], ["C", "2i", 0.4616, 0.4012, 0.3323], ["C", "2i", 0.4616, 0.8316, 0.4209], ["C", "2i", 0.4806, 0.4523, 0.8474], ["H", "2i", 0.0178, 0.4694, 0.4153], ["H", "2i", 0.0699, 0.6011, 0.2591], ["H", "2i", 0.1121, 0.8929, 0.3286], ["H", "2i", 0.1204, 0.2952, 0.567], ["H", "2i", 0.1351, 0.7601, 0.669], ["H", "2i", 0.2014, 0.7869, 1.0037], ["H", "2i", 0.1785, 0.8763, 0.5074], ["H", "2i", 0.232, 0.5761, 0.8163], ["H", "2i", 0.262, 0.6508, 0.1397], ["H", "2i", 0.3549, 0.2002, 0.1285], ["H", "2i", 0.3533, 0.1436, 0.6781], ["H", "2i", 0.4725, 0.043, 0.277], ["H", "2i", 0.4576, 0.3945, 0.9163], ["O", "2i", 0.0101, 0.0807, 0.7162], ["N", "2i", 0.3208, 0.9068, 0.3552], ["Cl", "2i", 0.116, 0.3402, 0.9564], ["Cl", "2i", 0.3309, 0.9925, 0.8722]], "relaxed_in": "r²SCAN+rVV10", "starting_structure": "a measured one from the Crystallography Open Database"}, "ground_state": {"method": "r²SCAN+rVV10", "program": "our DFT code", "energy_above_hull_meV_per_atom": 227, "magnetic_order": "none"}, "notes_on_the_results": {"notes": ["The remaining notes are on the crystal's structure and ground state.", "In our tests on crystals of molecules, so narrow a gap in r²SCAN+rVV10 was typically 25 to 40% narrower than HSE06's, which may itself be too narrow."]}, "run_times": {"this_property": ["Our DFT code, r²SCAN+rVV10 single point with Bader charges (80 atoms, 60 k-points): 85 s on 16 vCPUs (Intel Xeon)."]}}